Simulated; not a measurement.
{"series": "A radical breaks one of a surface atom's bonds (the etchant: H; the surface: diamond(100)-(2×1), with one H on each dimer atom; the site: 1; the atom's end groups: H; the atom's bonds to the solid: 3; the atom that the radical attacks: the reacting one; the kind of bond: one to the solid)", "what_changes": "the bond", "about": "These values are gathered from the members' own records, and the series may have further members that aren't given here. A pair of members is compared in the methods that have both. The methods disagree on it if two put it in opposite orders, each by more than any stated margin, and it's otherwise too close to tell if one is within that margin. Signs are counted likewise. A percentage is null where the mean size is within the margin. Agreement between methods doesn't show that they're right.", "quantities": [{"quantity": "the barrier from the lowest earlier minimum on the surface to the saddle, in eV", "methods_and_checks": ["Plane-wave PAW DFT on slabs in the DFT code, with no zero-point terms. A learned potential proposed the structures, r²SCAN+rVV10 converged them, and any other method is a single point on those. For five abstractions of H from silanes and germane by H or Br atoms in the gas, whose measured activation energies are 0.03 to 0.22 eV, r²SCAN+rVV10 and HSE06-D3(BJ) gave no barrier, and CCSD(T) on r²SCAN+rVV10's paths was 67% too low, so all missed our mark. The highest step of one atom's removal didn't predict the measured activation energies of eight whole etches of Si and SiO₂, and missed our mark. Three of those, all by halogens or their atoms, had a stage for which no path to a stable product was found, and the other five were off by 0.8 eV on average (about 80%). RPBE has no dispersion term, so can put a state that dispersion binds, as it does a large adsorbed molecule, far too high. The methods' agreement is therefore also counted without it. A value “on a cluster” is a hybrid's on the slab, corrected to the named method on a cluster that is cut from it, and so isn't independent of that hybrid's."], "members": [{"member": "to *C (a back bond)", "note": "Its own record lists a doubt. A search for the etchant's first reaction there has a record of its own. Its path was found by leading the etchant in along one line, and a free one may react elsewhere first.", "r²SCAN+rVV10": 1.57, "CCSD(T) on a cluster": 1.79, "HSE06-D3(BJ)": 1.69, "rev-vdW-DF2": 1.49, "RPBE": 1.59, "ωB97M-V": 1.79}, {"member": "to *CH (a dimer bond)", "note": "Its own record lists a doubt.", "r²SCAN+rVV10": 1.45, "CCSD(T) on a cluster": 1.68, "HSE06-D3(BJ)": 1.61, "rev-vdW-DF2": 1.38, "RPBE": 1.52, "ωB97M-V": 1.67}], "agreement": {"margin": 0.03, "all methods but CCSD(T) on a cluster and RPBE": {"on_each_member's_sign": {"agree": 2, "disagree": 0}, "on_each_pair's_order": {"agree": 1, "disagree": 0}}, "all methods": {"on_each_member's_sign": {"agree": 2, "disagree": 0}, "on_each_pair's_order": {"agree": 1, "disagree": 0}}, "HSE06-D3(BJ) against r²SCAN+rVV10": {"on_each_member's_sign": {"agree": 2, "disagree": 0}, "on_each_pair's_order": {"agree": 1, "disagree": 0}, "mean_difference": 0.14, "mean_absolute_difference_as_percent_of_the_mean_size": 9.3, "mean_absolute_difference_in_changes_between_members_as_percent_of_their_mean_size": 33.3}, "rev-vdW-DF2 against r²SCAN+rVV10": {"on_each_member's_sign": {"agree": 2, "disagree": 0}, "on_each_pair's_order": {"agree": 1, "disagree": 0}, "mean_difference": -0.075, "mean_absolute_difference_as_percent_of_the_mean_size": 5.0, "mean_absolute_difference_in_changes_between_members_as_percent_of_their_mean_size": 8.3}, "ωB97M-V against r²SCAN+rVV10": {"on_each_member's_sign": {"agree": 2, "disagree": 0}, "on_each_pair's_order": {"agree": 1, "disagree": 0}, "mean_difference": 0.22, "mean_absolute_difference_as_percent_of_the_mean_size": 14.6, "mean_absolute_difference_in_changes_between_members_as_percent_of_their_mean_size": 0.0}, "CCSD(T) on a cluster against r²SCAN+rVV10": {"on_each_member's_sign": {"agree": 2, "disagree": 0}, "on_each_pair's_order": {"agree": 1, "disagree": 0}, "mean_difference": 0.225, "mean_absolute_difference_as_percent_of_the_mean_size": 14.9, "mean_absolute_difference_in_changes_between_members_as_percent_of_their_mean_size": 8.3}, "RPBE against r²SCAN+rVV10": {"on_each_member's_sign": {"agree": 2, "disagree": 0}, "on_each_pair's_order": {"agree": 1, "disagree": 0}, "mean_difference": 0.045, "mean_absolute_difference_as_percent_of_the_mean_size": 3.0, "mean_absolute_difference_in_changes_between_members_as_percent_of_their_mean_size": 41.7}}}, {"quantity": "the largest rise on the whole way from the reactants to the products, any desorption included, in eV", "methods_and_checks": ["Plane-wave PAW DFT on slabs in the DFT code, with no zero-point terms. A learned potential proposed the structures, r²SCAN+rVV10 converged them, and any other method is a single point on those. For five abstractions of H from silanes and germane by H or Br atoms in the gas, whose measured activation energies are 0.03 to 0.22 eV, r²SCAN+rVV10 and HSE06-D3(BJ) gave no barrier, and CCSD(T) on r²SCAN+rVV10's paths was 67% too low, so all missed our mark. The highest step of one atom's removal didn't predict the measured activation energies of eight whole etches of Si and SiO₂, and missed our mark. Three of those, all by halogens or their atoms, had a stage for which no path to a stable product was found, and the other five were off by 0.8 eV on average (about 80%). RPBE has no dispersion term, so can put a state that dispersion binds, as it does a large adsorbed molecule, far too high. The methods' agreement is therefore also counted without it. A value “on a cluster” is a hybrid's on the slab, corrected to the named method on a cluster that is cut from it, and so isn't independent of that hybrid's."], "members": [{"member": "to *C (a back bond)", "note": "Its own record lists a doubt. A search for the etchant's first reaction there has a record of its own. Its path was found by leading the etchant in along one line, and a free one may react elsewhere first.", "r²SCAN+rVV10": 1.57, "CCSD(T) on a cluster": 1.81, "HSE06-D3(BJ)": 1.69, "rev-vdW-DF2": 1.49, "RPBE": 1.67, "ωB97M-V": 1.86}, {"member": "to *CH (a dimer bond)", "note": "Its own record lists a doubt.", "r²SCAN+rVV10": 1.45, "CCSD(T) on a cluster": 1.7, "HSE06-D3(BJ)": 1.61, "rev-vdW-DF2": 1.38, "RPBE": 1.6, "ωB97M-V": 1.74}], "agreement": {"margin": 0.03, "all methods but CCSD(T) on a cluster and RPBE": {"on_each_member's_sign": {"agree": 2, "disagree": 0}, "on_each_pair's_order": {"agree": 1, "disagree": 0}}, "all methods": {"on_each_member's_sign": {"agree": 2, "disagree": 0}, "on_each_pair's_order": {"agree": 1, "disagree": 0}}, "HSE06-D3(BJ) against r²SCAN+rVV10": {"on_each_member's_sign": {"agree": 2, "disagree": 0}, "on_each_pair's_order": {"agree": 1, "disagree": 0}, "mean_difference": 0.14, "mean_absolute_difference_as_percent_of_the_mean_size": 9.3, "mean_absolute_difference_in_changes_between_members_as_percent_of_their_mean_size": 33.3}, "rev-vdW-DF2 against r²SCAN+rVV10": {"on_each_member's_sign": {"agree": 2, "disagree": 0}, "on_each_pair's_order": {"agree": 1, "disagree": 0}, "mean_difference": -0.075, "mean_absolute_difference_as_percent_of_the_mean_size": 5.0, "mean_absolute_difference_in_changes_between_members_as_percent_of_their_mean_size": 8.3}, "ωB97M-V against r²SCAN+rVV10": {"on_each_member's_sign": {"agree": 2, "disagree": 0}, "on_each_pair's_order": {"agree": 1, "disagree": 0}, "mean_difference": 0.29, "mean_absolute_difference_as_percent_of_the_mean_size": 19.2, "mean_absolute_difference_in_changes_between_members_as_percent_of_their_mean_size": 0.0}, "CCSD(T) on a cluster against r²SCAN+rVV10": {"on_each_member's_sign": {"agree": 2, "disagree": 0}, "on_each_pair's_order": {"agree": 1, "disagree": 0}, "mean_difference": 0.245, "mean_absolute_difference_as_percent_of_the_mean_size": 16.2, "mean_absolute_difference_in_changes_between_members_as_percent_of_their_mean_size": 8.3}, "RPBE against r²SCAN+rVV10": {"on_each_member's_sign": {"agree": 2, "disagree": 0}, "on_each_pair's_order": {"agree": 1, "disagree": 0}, "mean_difference": 0.125, "mean_absolute_difference_as_percent_of_the_mean_size": 8.3, "mean_absolute_difference_in_changes_between_members_as_percent_of_their_mean_size": 41.7}}}, {"quantity": "the saddle's energy from the gas, in eV", "methods_and_checks": ["Plane-wave PAW DFT on slabs in the DFT code, with no zero-point terms. A learned potential proposed the structures, r²SCAN+rVV10 converged them, and any other method is a single point on those. For five abstractions of H from silanes and germane by H or Br atoms in the gas, whose measured activation energies are 0.03 to 0.22 eV, r²SCAN+rVV10 and HSE06-D3(BJ) gave no barrier, and CCSD(T) on r²SCAN+rVV10's paths was 67% too low, so all missed our mark. The highest step of one atom's removal didn't predict the measured activation energies of eight whole etches of Si and SiO₂, and missed our mark. Three of those, all by halogens or their atoms, had a stage for which no path to a stable product was found, and the other five were off by 0.8 eV on average (about 80%). RPBE has no dispersion term, so can put a state that dispersion binds, as it does a large adsorbed molecule, far too high. The methods' agreement is therefore also counted without it. A value “on a cluster” is a hybrid's on the slab, corrected to the named method on a cluster that is cut from it, and so isn't independent of that hybrid's."], "members": [{"member": "to *C (a back bond)", "note": "Its own record lists a doubt. A search for the etchant's first reaction there has a record of its own. Its path was found by leading the etchant in along one line, and a free one may react elsewhere first.", "r²SCAN+rVV10": 1.48, "CCSD(T) on a cluster": 1.81, "HSE06-D3(BJ)": 1.69, "rev-vdW-DF2": 1.39, "RPBE": 1.67, "ωB97M-V": 1.86}, {"member": "to *CH (a dimer bond)", "note": "Its own record lists a doubt.", "r²SCAN+rVV10": 1.36, "CCSD(T) on a cluster": 1.7, "HSE06-D3(BJ)": 1.61, "rev-vdW-DF2": 1.28, "RPBE": 1.6, "ωB97M-V": 1.74}], "agreement": {"margin": 0.03, "all methods but CCSD(T) on a cluster and RPBE": {"on_each_member's_sign": {"agree": 2, "disagree": 0}, "on_each_pair's_order": {"agree": 1, "disagree": 0}}, "all methods": {"on_each_member's_sign": {"agree": 2, "disagree": 0}, "on_each_pair's_order": {"agree": 1, "disagree": 0}}, "HSE06-D3(BJ) against r²SCAN+rVV10": {"on_each_member's_sign": {"agree": 2, "disagree": 0}, "on_each_pair's_order": {"agree": 1, "disagree": 0}, "mean_difference": 0.23, "mean_absolute_difference_as_percent_of_the_mean_size": 16.2, "mean_absolute_difference_in_changes_between_members_as_percent_of_their_mean_size": 33.3}, "rev-vdW-DF2 against r²SCAN+rVV10": {"on_each_member's_sign": {"agree": 2, "disagree": 0}, "on_each_pair's_order": {"agree": 1, "disagree": 0}, "mean_difference": -0.085, "mean_absolute_difference_as_percent_of_the_mean_size": 6.0, "mean_absolute_difference_in_changes_between_members_as_percent_of_their_mean_size": 8.3}, "ωB97M-V against r²SCAN+rVV10": {"on_each_member's_sign": {"agree": 2, "disagree": 0}, "on_each_pair's_order": {"agree": 1, "disagree": 0}, "mean_difference": 0.38, "mean_absolute_difference_as_percent_of_the_mean_size": 26.8, "mean_absolute_difference_in_changes_between_members_as_percent_of_their_mean_size": 0.0}, "CCSD(T) on a cluster against r²SCAN+rVV10": {"on_each_member's_sign": {"agree": 2, "disagree": 0}, "on_each_pair's_order": {"agree": 1, "disagree": 0}, "mean_difference": 0.335, "mean_absolute_difference_as_percent_of_the_mean_size": 23.6, "mean_absolute_difference_in_changes_between_members_as_percent_of_their_mean_size": 8.3}, "RPBE against r²SCAN+rVV10": {"on_each_member's_sign": {"agree": 2, "disagree": 0}, "on_each_pair's_order": {"agree": 1, "disagree": 0}, "mean_difference": 0.215, "mean_absolute_difference_as_percent_of_the_mean_size": 15.1, "mean_absolute_difference_in_changes_between_members_as_percent_of_their_mean_size": 41.7}}}, {"quantity": "the adsorption energy, in eV", "methods_and_checks": ["Plane-wave PAW DFT on slabs in the DFT code, with no zero-point terms. A learned potential proposed the structures, r²SCAN+rVV10 converged them, and any other method is a single point on those. For five abstractions of H from silanes and germane by H or Br atoms in the gas, whose measured activation energies are 0.03 to 0.22 eV, r²SCAN+rVV10 and HSE06-D3(BJ) gave no barrier, and CCSD(T) on r²SCAN+rVV10's paths was 67% too low, so all missed our mark. The highest step of one atom's removal didn't predict the measured activation energies of eight whole etches of Si and SiO₂, and missed our mark. Three of those, all by halogens or their atoms, had a stage for which no path to a stable product was found, and the other five were off by 0.8 eV on average (about 80%). RPBE has no dispersion term, so can put a state that dispersion binds, as it does a large adsorbed molecule, far too high. The methods' agreement is therefore also counted without it. A value “on a cluster” is a hybrid's on the slab, corrected to the named method on a cluster that is cut from it, and so isn't independent of that hybrid's."], "members": [{"member": "to *C (a back bond)", "note": "Its own record lists a doubt. A search for the etchant's first reaction there has a record of its own.", "r²SCAN+rVV10": -0.09, "CCSD(T) on a cluster": 0.03, "HSE06-D3(BJ)": 0.0, "rev-vdW-DF2": -0.11, "RPBE": 0.08, "ωB97M-V": 0.07}, {"member": "to *CH (a dimer bond)", "note": "Its own record lists a doubt.", "r²SCAN+rVV10": -0.09, "CCSD(T) on a cluster": 0.02, "HSE06-D3(BJ)": 0.0, "rev-vdW-DF2": -0.1, "RPBE": 0.08, "ωB97M-V": 0.06}], "agreement": {"margin": 0.03, "all methods but CCSD(T) on a cluster and RPBE": {"on_each_member's_sign": {"agree": 0, "disagree": 2}, "on_each_pair's_order": {"agree": 0, "disagree": 0, "too_close_to_tell": 1}}, "all methods": {"on_each_member's_sign": {"agree": 0, "disagree": 2}, "on_each_pair's_order": {"agree": 0, "disagree": 0, "too_close_to_tell": 1}}, "HSE06-D3(BJ) against r²SCAN+rVV10": {"on_each_member's_sign": {"agree": 0, "disagree": 0, "too_close_to_tell": 2}, "on_each_pair's_order": {"agree": 0, "disagree": 0, "too_close_to_tell": 1}, "mean_difference": 0.09, "mean_absolute_difference_as_percent_of_the_mean_size": 100.0, "mean_absolute_difference_in_changes_between_members_as_percent_of_their_mean_size": null}, "rev-vdW-DF2 against r²SCAN+rVV10": {"on_each_member's_sign": {"agree": 2, "disagree": 0}, "on_each_pair's_order": {"agree": 0, "disagree": 0, "too_close_to_tell": 1}, "mean_difference": -0.015, "mean_absolute_difference_as_percent_of_the_mean_size": 16.7, "mean_absolute_difference_in_changes_between_members_as_percent_of_their_mean_size": null}, "ωB97M-V against r²SCAN+rVV10": {"on_each_member's_sign": {"agree": 0, "disagree": 2}, "on_each_pair's_order": {"agree": 0, "disagree": 0, "too_close_to_tell": 1}, "mean_difference": 0.155, "mean_absolute_difference_as_percent_of_the_mean_size": 172.2, "mean_absolute_difference_in_changes_between_members_as_percent_of_their_mean_size": null}, "CCSD(T) on a cluster against r²SCAN+rVV10": {"on_each_member's_sign": {"agree": 0, "disagree": 0, "too_close_to_tell": 2}, "on_each_pair's_order": {"agree": 0, "disagree": 0, "too_close_to_tell": 1}, "mean_difference": 0.115, "mean_absolute_difference_as_percent_of_the_mean_size": 127.8, "mean_absolute_difference_in_changes_between_members_as_percent_of_their_mean_size": null}, "RPBE against r²SCAN+rVV10": {"on_each_member's_sign": {"agree": 0, "disagree": 2}, "on_each_pair's_order": {"agree": 0, "disagree": 0, "too_close_to_tell": 1}, "mean_difference": 0.17, "mean_absolute_difference_as_percent_of_the_mean_size": 188.9, "mean_absolute_difference_in_changes_between_members_as_percent_of_their_mean_size": null}}}, {"quantity": "the reaction energy, in eV", "methods_and_checks": ["Plane-wave PAW DFT on slabs in the DFT code, with no zero-point terms. A learned potential proposed the structures, r²SCAN+rVV10 converged them, and any other method is a single point on those. For five abstractions of H from silanes and germane by H or Br atoms in the gas, whose measured activation energies are 0.03 to 0.22 eV, r²SCAN+rVV10 and HSE06-D3(BJ) gave no barrier, and CCSD(T) on r²SCAN+rVV10's paths was 67% too low, so all missed our mark. The highest step of one atom's removal didn't predict the measured activation energies of eight whole etches of Si and SiO₂, and missed our mark. Three of those, all by halogens or their atoms, had a stage for which no path to a stable product was found, and the other five were off by 0.8 eV on average (about 80%). RPBE has no dispersion term, so can put a state that dispersion binds, as it does a large adsorbed molecule, far too high. The methods' agreement is therefore also counted without it. A value “on a cluster” is a hybrid's on the slab, corrected to the named method on a cluster that is cut from it, and so isn't independent of that hybrid's."], "members": [{"member": "to *C (a back bond)", "note": "Its own record lists a doubt. A search for the etchant's first reaction there has a record of its own.", "r²SCAN+rVV10": 0.51, "CCSD(T) on a cluster": 0.78, "HSE06-D3(BJ)": 0.7, "rev-vdW-DF2": 0.58, "RPBE": 0.82, "ωB97M-V": 0.76}, {"member": "to *CH (a dimer bond)", "note": "Its own record lists a doubt.", "r²SCAN+rVV10": -0.85, "CCSD(T) on a cluster": -0.59, "HSE06-D3(BJ)": -0.65, "rev-vdW-DF2": -0.72, "RPBE": -0.4, "ωB97M-V": -0.6}], "agreement": {"margin": 0.03, "all methods but CCSD(T) on a cluster and RPBE": {"on_each_member's_sign": {"agree": 2, "disagree": 0}, "on_each_pair's_order": {"agree": 1, "disagree": 0}}, "all methods": {"on_each_member's_sign": {"agree": 2, "disagree": 0}, "on_each_pair's_order": {"agree": 1, "disagree": 0}}, "HSE06-D3(BJ) against r²SCAN+rVV10": {"on_each_member's_sign": {"agree": 2, "disagree": 0}, "on_each_pair's_order": {"agree": 1, "disagree": 0}, "mean_difference": 0.195, "mean_absolute_difference_as_percent_of_the_mean_size": 28.7, "mean_absolute_difference_in_changes_between_members_as_percent_of_their_mean_size": 0.7}, "rev-vdW-DF2 against r²SCAN+rVV10": {"on_each_member's_sign": {"agree": 2, "disagree": 0}, "on_each_pair's_order": {"agree": 1, "disagree": 0}, "mean_difference": 0.1, "mean_absolute_difference_as_percent_of_the_mean_size": 14.7, "mean_absolute_difference_in_changes_between_members_as_percent_of_their_mean_size": 4.4}, "ωB97M-V against r²SCAN+rVV10": {"on_each_member's_sign": {"agree": 2, "disagree": 0}, "on_each_pair's_order": {"agree": 1, "disagree": 0}, "mean_difference": 0.25, "mean_absolute_difference_as_percent_of_the_mean_size": 36.8, "mean_absolute_difference_in_changes_between_members_as_percent_of_their_mean_size": 0.0}, "CCSD(T) on a cluster against r²SCAN+rVV10": {"on_each_member's_sign": {"agree": 2, "disagree": 0}, "on_each_pair's_order": {"agree": 1, "disagree": 0}, "mean_difference": 0.265, "mean_absolute_difference_as_percent_of_the_mean_size": 39.0, "mean_absolute_difference_in_changes_between_members_as_percent_of_their_mean_size": 0.7}, "RPBE against r²SCAN+rVV10": {"on_each_member's_sign": {"agree": 2, "disagree": 0}, "on_each_pair's_order": {"agree": 1, "disagree": 0}, "mean_difference": 0.38, "mean_absolute_difference_as_percent_of_the_mean_size": 55.9, "mean_absolute_difference_in_changes_between_members_as_percent_of_their_mean_size": 10.3}}}]}